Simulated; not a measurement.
{"formula": "La3Cu4P4", "space_group": "Immm", "property": "Bader charges", "method": {"name": "r²SCAN, with Bader's analysis of the density", "program": "our DFT code", "known_error": "In our tests on over 100 crystals, our DFT code's and VASP's mean charges of an element differed by 0.01 e in the median, and by about 0.3 e at most, in perchlorates, where our DFT code's match a calculation with all the electrons."}, "notes": ["Sites are numbered by element in the order of the structure's list, and are given only where an element's atoms differ by 0.05 e or more.", "A Bader charge is not an oxidation state: in a salt it's usually smaller, and in an alloy it also counts how the atoms share the space.", "Our own script averages the atoms' charges, and gives any maximum of the density on a bond between two like atoms of a non-metal or metalloid to those atoms.", "Electrons between the atoms, as in an electride, count as an atom's unless the density has a maximum there."], "caution": "The crystal's structure or ground state is in some doubt; see the notes after the results.", "structure": {"cell": {"a": 4.056, "b": 4.199, "c": 23.586}, "sites": [["La", "2a", 0, 0, 0], ["La", "4j", 0.5, 0, 0.1479], ["Cu", "4i", 0, 0, 0.2501], ["Cu", "4j", 0.5, 0, 0.4037], ["P", "4i", 0, 0, 0.4503], ["P", "4j", 0.5, 0, 0.3055]], "relaxed_in": "r²SCAN", "starting_structure": "a calculated one from the Open Quantum Materials Database"}, "values": {"mean_charges_e": {"La": 1.48, "Cu": -0.05, "P": -1.06}, "charges_of_unlike_sites_e": {"La1": 1.42, "La2": 1.51, "Cu1": 0.15, "Cu2": -0.25, "P1": -1.03, "P2": -1.09}, "mean_basin_volumes_Å3": {"La": 21.2, "Cu": 14.0, "P": 20.3}}, "ground_state": {"method": "r²SCAN", "program": "our DFT code", "energy_above_hull_meV_per_atom": 77, "magnetic_order": "none"}, "notes_on_the_results": {"notes": ["The remaining notes are on the crystal's structure and ground state.", "Started from a learned potential's guess instead, DFT relaxes the crystal into another form, with space group Immm and 18.94 Å³ per atom, which is 23 meV per atom lower, and which the energy above the hull doesn't count."]}, "run_times": {"this_property": ["Our DFT code, r²SCAN single point with Bader charges (11 atoms, 480 k-points): 55 s on 4 vCPUs (AMD EPYC)."]}}